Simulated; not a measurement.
{"formula": "RbHg3F9", "space_group": "P6/mmm", "property": "optical response and colour of a metal", "method": {"name": "r²SCAN", "program": "dft", "known_error": "In our tests on 21 metals, its reflectance near 633 nm missed the measured one by 4 percentage points in the median, but by 19 to 28 in copper, TiN and AuAl₂, and in an earlier test by 38 in VN."}, "notes": ["The spectrum is that of independent particles, without local fields or spin–orbit coupling. The free electrons' damping isn't calculated, but taken as 0.1 eV. The transitions between bands are smeared by 0.1 eV, and their lifetimes, which would smooth peaks and dips, are left out.", "A reflectance is a flat surface's at normal incidence, and the colour is that of its mirror reflection in daylight. They and ε are means over polarisations. The film is free-standing and has that mean ε, and the sunlight is AM1.5G. The sphere is far smaller than the wavelength, and a value for a range is a mean over photon energy.", "The lowest plasmon is taken as the first energy at which ε₁ rises through zero with an ε₂ under 2, or under 5 if that zero is sharp. The strongest peak of energy loss can lie far higher."], "caution": "The crystal's structure or ground state is in some doubt; see the notes after the results.", "structure": {"cell": {"a": 8.181, "c": 4.285}, "sites": [["Rb", "1a", 0, 0, 0], ["Hg", "3g", 0.5, 0, 0.5], ["F", "3f", 0.5, 0, 0], ["F", "6m", 0.1936, 0.3872, 0.5]], "relaxed_in": "r²SCAN", "starting_structure": "a calculated one from the Alexandria database"}, "values": {"unscreened_plasma_energy_of_free_electrons_eV": 2.81, "least_unscreened_plasma_energy_over_polarisations_eV": 2.35, "polarisation_of_plasmon_and_onset": "along c", "lowest_plasmon_eV": 2.45, "interband_onset_eV": null, "width_of_clear_window_above_plasmon_eV": 2.28, "reflectance_percent": {"450 nm": 8, "550 nm": 22, "633 nm": 29, "650 nm": 30}, "permittivity_at_633_nm": {"ε1": 0.06, "ε2": 0.19}, "interband_ε2": {"0.5 eV": 6.6, "0.75 eV": 3.8, "1 eV": 1.8, "1.25 eV": 0.84, "1.5 eV": 0.19, "2 eV": 0.09, "3 eV": 0.84, "5 eV": 1.6}, "colour_CIELAB": {"L*": 53, "a*": 7, "b*": 34, "C*": 35}, "sunlight_absorbed_by_an_opaque_piece_percent": 51, "daylight_through_a_10_nm_film_percent": 97, "width_of_hyperbolic_range_eV": 0.56, "absorption_of_a_small_sphere_in_water_um2_per_um3": {"400 to 700 nm": 8.1, "700 to 1350 nm": 46}, "mean_interband_ε2_from_800_to_2500_nm": 2.3}, "ground_state": {"method": "r²SCAN", "program": "dft", "energy_above_hull_meV_per_atom": 62, "magnetic_order": "none"}, "notes_on_the_results": {"notes": ["The free electrons' plasma energy is 2.81 eV (2.4 across c and 3.6 along c). The plasmon is given for light polarised along c, where the crystal conducts best. With the transitions between bands, the lowest plasmon lies at 2.45 eV, where that polarisation's ε₁ rises through zero and ε₂, with the free electrons' part, is 0.32. By axis, the lowest plasmons are: 1.71 eV across c and 2.45 eV along c.", "Up to 8 eV, the mean ε₂ of the transitions between bands has local peaks of 1.2 at 2.8 eV and 1.7 at 5.1 eV. For light polarised along c, the ε₂ of the transitions between bands is already over 1 at 0.3 eV, the lowest energy that is looked at, so no onset is given. But it falls under 1 higher up. Counting only energies below 5 eV, it stays there longest from 1.32 eV, and that stretch ends at 4.72 eV. It stays under 1 from the plasmon up to 4.72 eV, which is a clear window of 2.28 eV.", "At 633 nm, by axis, ε is 0.86 + 0.16i across c and −1.5 + 0.23i along c. Depending on the polarisation, it reflects 0% across c and 86% along c, a contrast of 86 points.", "Between 0.5 and 5 eV, a small sphere of it in water absorbs with its most prominent peak at 1.64 eV, where its cross-section for each volume is 158 μm² per μm³ and ε is −3.5 + 0.37i for the polarisation that absorbs most. The sphere's plasmon needs ε₁ near −3.5 and a small ε₂.", "From 1.75 eV to 2.31 eV the crystal is hyperbolic: ε₁ is negative for one polarisation and positive for another, and in both larger in size than ε₂. The loss matters least at 2.00 eV, where ε is 0.97 + 0.17i across c and −1.3 + 0.23i along c. Its lower end is set by the positive ε₁, and just beyond it ε is 0.11 + 0.15i across c. Its upper end is set by the negative ε₁, and just beyond it ε is −0.26 + 0.27i along c.", "The remaining notes are on the crystal's structure and ground state.", "By the formula's charges, there are holes on its Hg or its anions, which r²SCAN may spread too far. So the real crystal may have moments or a gap, as most other salts with such holes do in our calculations."]}, "run_times": {"this_property": ["r²SCAN single point with independent-particle optics (13 atoms, 270 k-points, 139 bands, k·p interpolation between the k-points): 1.9 min on 4 vCPUs (Intel Xeon)."]}}